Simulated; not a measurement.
{"formula": "PrAs", "space_group": "Fm-3m", "property": "an insulator's band gap by Slater's half-occupation idea, a semilocal stand-in for GW", "method": {"name": "the DFT-1/2 method, starting from the crystal as relaxed in r²SCAN+rVV10", "program": "VASP 6.6.1; Quantum ESPRESSO 7.5 for the free atoms' tabulated potentials", "run_in": "PBEsol-1/2", "in_general": "Ferreira, Marques and Teles's method (2008) adds to PBEsol the change in an atom's potential on losing half an electron, cut off to give the widest gap. It is self-consistent, without spin–orbit coupling. Against Tran and Blaha's measured gaps (2017), ours average 0.3 eV too wide for 32 semiconductors (at worst 1.0), and too narrow for five wide-gap oxides (0.5), seven wide-gap halides (1.0), and copper(I) oxide and halides (0.9). Quantum ESPRESSO's atomic code gives that change in the potential, and VASP the levels. Our own scripts trim the change, add it to the PAW data, choose the shells and radii, and find the band edges.", "caveats": ["Its base functional and its rule for d shells were kept here partly because the alternatives overshot measured gaps further, and this crystal may have been among those compared.", "Our PAW files hold the 4f electrons of Pr in the core, as those of a trivalent ion, so its 4f moments and levels are left out unless a method treats that shell by name."]}, "caution": "Some of these results are doubtful; see the notes after them.", "values": {"band_gap_in_PBEsol-1/2_in_eV": 0.45, "excess_of_the_least_direct_gap_over_the_band_gap_in_PBEsol-1/2_in_eV": 0.57}, "structure": {"cell": {"a": 6.068}, "sites": [["Pr", "4a", 0, 0, 0], ["As", "4b", 0.5, 0.5, 0.5]], "relaxed_in": "r²SCAN+rVV10", "starting_structure": "a measured one from the Crystallography Open Database"}, "notes_on_the_results": {"notes": ["Band gap in PBEsol-1/2, by VASP, on the structure that r²SCAN+rVV10 gave: 0.45 eV, indirect, from Γ to X. The least direct gap is 1.01 eV, at X. The crystal's ground state gave it no gap, and this method can open one in a real semimetal too, since it overshoots most semiconductors' gaps and leaves out spin–orbit coupling. In our tests it gave two of four real semimetals about 0.6 eV.", "In plain PBEsol, the valence top's projection on the atoms' orbitals is 97% As p. Half an electron was taken from As 4p.", "The radius was scanned on a coarser k-mesh, where plain PBEsol gives no gap, and its bands overlap by at least 0.77 eV. With As 4p's potential cut off at 1.76, 2.06 and 2.41 Å, the gap is 0.22, 0.43 and 0.28 eV, so 2.08 Å was taken, at the peak of a curve through those.", "With the correction, the projection is 97% As p at the valence top, and 88% Pr d and 12% As d at the conduction bottom.", "Band gap in r²SCAN+rVV10 itself, by our DFT code in the ground state: none, as the valence and conduction bands overlap, by at least 0.66 eV. The valence bands' top is at Γ, and the conduction bands' bottom at X."], "on_the_method": {"caveats": ["The crystal's ground state gave it no gap, and this method can open one in a real semimetal too, since it overshoots most semiconductors' gaps and leaves out spin–orbit coupling. In our tests it gave two of four real semimetals about 0.6 eV."]}}, "run_times": {"this_calculation": ["VASP, PBEsol-1/2 ground state and band-edge search, with the coarser runs that choose the correction (2 atoms, 7×7×7 k-mesh): 31 s on 16 vCPUs (AMD EPYC)."]}}